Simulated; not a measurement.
{"material": "amorphous Hf₃₉Zr₃₆La₂₅ oxynitride with 40% N", "nominal_atomic_percent": {"Hf": 15.22, "La": 9.76, "N": 24.39, "O": 36.59, "Zr": 14.05}, "how_its_cells_were_made": "The learned potential PET-MAD-S 1.6 cooled 6 melts of about 101 atoms (starting temperature 4300 to 4500 K) at 95 to 99 K/ps, with its pressure corrected to DFT's, to 45% of their starting temperature, and then to 300 K in a few ps. VASP, in r²SCAN+rVV10 without spin, then relaxed each glass's atoms and volume at 0 K. Springs kept the hot anions from pairing. So fast a quench leaves more disorder than a real glass has, and the composition may really crystallise or unmix.", "cells": 6, "density": {"method": "The volume that VASP's r²SCAN+rVV10 gave after the learned potential's quench.", "known_error": "It was 4% from the measured density (root mean square) in 45 oxide glasses and dense films.", "g_per_cm3": 7.29}, "thermal_conductivity": {"method": "Calculated by the harmonic theory of Allen and Feldman, in r²SCAN+rVV10 without spin, by our plane-wave PAW DFT code. That relaxed each cell's atoms again at its volume, to 0.003 eV/Å, and found its force constants by perturbation theory, at 500 eV and Γ. They were interpolated to 4×4×4 wavevectors, with the long-ranged forces of the Born charges. A mode's diffusivity sums its couplings to the others by the heat flux, and we gave that sum's delta function a Gaussian's standard deviation of 0.96 to 1 meV, which is four spacings of the lower half of the modes. The modes have Bose–Einstein statistics, and the structure is frozen at every temperature. Anharmonicity, the long free paths of sound waves, any electrons' heat and a film's interfaces are left out.", "known_error": "It usually reads low, and it failed its check on films. For about 55 bulk oxide glasses at room temperature, it gave a median 0.8 of the measured value, and 0.65 to 1.1 for eight in ten. About a quarter of those were measured as diffusivities, which we multiplied by our own heat capacities. For 19 oxide and nitride films the median was 0.8 too, but that range was 0.5 to 1.6, and it predicted the changes between one laboratory's films no better than assuming none. In–Zn and In–Ga–Zn oxides read 0.45 to 0.75, and no oxide of Hf or Zr could be checked. Other temperatures are nearly unchecked, and the cold values can be much lower still, as Si₃N₄'s was at 100 K.", "numerical_tests": "In tests on three to fourteen oxide cells each, other k-points, a higher cutoff or HSE06 moved the value at 300 K by under 2%. Twice the atoms moved Al₂O₃'s by 2%, and SiO₂'s by −1 ± 8%. VASP's force constants, with our own sum, agreed within 3% in two cells.", "at_300_k_w_per_m_k": 0.775, "its_standard_error_over_the_cells": 0.01, "by_cell_at_300_k_w_per_m_k": {"1": 0.767, "2": 0.765, "3": 0.792, "4": 0.741, "5": 0.774, "6": 0.812}, "thermal_diffusivity_at_300_k_mm2_per_s": 0.342, "by_temperature_w_per_m_k": {"100 K": 0.4, "150 K": 0.543, "200 K": 0.648, "250 K": 0.723, "300 K": 0.775, "400 K": 0.839, "500 K": 0.875, "600 K": 0.896}}, "minimum_thermal_conductivity": {"method": "Cahill and Pohl's formula, for comparison, with the speeds of sound from Voigt's averages of VASP's r²SCAN+rVV10 elastic constants. For those a learned potential proposed how the ions follow a strain.", "known_error": "For about 75 oxides and nitrides, the value at 300 K was a median 1.0 times the measured one, and 0.7 to 1.6 for eight in ten. Such cells' Young's moduli average about a fifth under the measured ones, so the speeds are probably a tenth low.", "longitudinal_and_transverse_speeds_km_per_s": [4.97, 2.61], "at_300_k_w_per_m_k": 0.87, "at_high_temperature_w_per_m_k": 0.96}, "thermodynamics": {"method": "Our harmonic sums over the same r²SCAN+rVV10 modes of our DFT code, at constant volume.", "known_error": "They weren't checked against measurements. They leave out anharmonicity, expansion, the glass transition and the configurational entropy.", "heat_capacity_j_per_g_k": {"100 K": 0.139, "150 K": 0.203, "200 K": 0.251, "250 K": 0.286, "300 K": 0.311, "400 K": 0.342, "500 K": 0.36, "600 K": 0.37}, "vibrational_entropy_at_300_k_j_per_k_and_mole_of_atoms": 21.7, "zero_point_energy_mev_per_atom": 63.0}, "vibrations": {"method": "Our sums over the same harmonic r²SCAN+rVV10 modes and Allen–Feldman diffusivities of our DFT code, with the cells pooled. A participation ratio is 1 where all atoms share a mode's energy equally.", "known_error": "They weren't checked against measurements. In four cells of various glasses, VASP's wavenumbers agreed within about 5 cm⁻¹ (root mean square). So small a cell describes the lowest band poorly, and overstates a localised mode's participation ratio.", "columns": ["per cent of the modes", "their mean diffusivity in mm²/s", "per cent of the conductivity at 300 K", "their mean participation ratio at Γ", "per cent of the infrared intensity at Γ, by the Born charges of every cell"], "by_wavenumber_per_cm": {"0 to 50": [2.0, 0.812, 6.0, 0.16, 0.2], "50 to 100": [9.4, 0.47, 16.3, 0.23, 1.3], "100 to 150": [11.4, 0.398, 16.5, 0.28, 2.4], "150 to 200": [9.5, 0.331, 11.2, 0.33, 3.7], "200 to 250": [8.7, 0.269, 8.0, 0.35, 5.7], "250 to 300": [7.8, 0.256, 6.5, 0.33, 10.5], "300 to 350": [7.3, 0.288, 6.4, 0.32, 15.8], "350 to 400": [6.9, 0.328, 6.5, 0.31, 14.8], "400 to 450": [6.8, 0.325, 5.9, 0.29, 12.2], "450 to 500": [6.5, 0.309, 5.0, 0.28, 9.4], "500 to 550": [5.9, 0.298, 4.0, 0.26, 8.5], "550 to 600": [5.1, 0.303, 3.2, 0.27, 6.5], "600 to 650": [3.2, 0.294, 1.8, 0.23, 3.3], "650 to 700": [3.0, 0.286, 1.4, 0.22, 1.7], "700 to 750": [2.8, 0.226, 1.0, 0.17, 1.7], "750 to 800": [2.2, 0.12, 0.4, 0.1, 1.4], "800 to 850": [1.3, 0.063, 0.1, 0.05, 0.8], "900 to 950": [0.1, 0.039, 0.0, 0.02, 0.1]}}, "dielectric_response": {"method": "Perturbation theory in r²SCAN+rVV10 by our DFT code, on a shifted 2×2×2 mesh, with the ions' part from the harmonic modes at Γ. One soft mode can dominate that part in a cell, so these are medians over every cell.", "known_error": "These weren't themselves checked against measurements. In 356 oxide cells both constants were a median 2% above those of a method in VASP, whose static constant erred by about 25% against measured oxides. That one was 1.6 to 1.8 times too high for five of nine films with much La or Zr, and only 0.4 to 0.6 of the four highest measured constants, those of Nb₂O₅, SrTa₂O₆, LaLuO₃ and a bismuth borate.", "electronic_dielectric_constant": 5.63, "static_dielectric_constant": 27.1, "mean_born_charges_e": {"Hf": 4.72, "La": 4.34, "N": -3.33, "O": -2.74, "Zr": 4.82}}, "run_times": ["r²SCAN+rVV10 relaxation, perturbation theory with a field and Allen–Feldman sums in our DFT code, 6 runs (100 to 105 atoms): 750 to 884 s each on 16 vCPUs (AMD EPYC)."]}